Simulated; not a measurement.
{"formula": "MgCr5S8", "space_group": "I-4m2", "property": "magnetic ground state among collinear orders", "method": {"name": "r²SCAN", "program": "dft", "known_error": "On insulators without a U in our tests, it told rightly whether a magnet has a net moment or is an antiferromagnet in 124 of 135, missed measured ordered moments by 0.4 μB on average, and gave an order to 9 of 22 that really have none. Its competing phases and elements may have used one too. Put on one zero, their energies agreed within 0.13 meV per atom in nine of ten, but about one magnetic run in fifty ended in another state."}, "notes": ["The moments are spins alone, and a site's is that within a sphere whose radius is about 0.4 of its atom's shortest bond.", "A label such as Cr1 counts that element's sites, in the structure's order."], "caution": "Some of these results are doubtful; see the notes after them.", "values": {"magnetic_order": "ferromagnetic", "kind_of_order_is_decided_in_this_method": true, "net_moment_μB_per_formula_unit": 16.0, "magnetisation_T": 0.72, "site_moments_μB": {"Cr1": 3.26, "Cr2": 2.84, "S1": -0.1, "S2": -0.07}, "list_of_orders_from_another_structure_or_filling": [{"order": "parallel spins", "energy_meV_per_magnetic_atom": 0}, {"order": "spins opposed in none of the Cr2–Cr2 pairs at 3.57 Å, 2/3 at 3.59 Å and 1/3 of the Cr1–Cr2 pairs at 4.20 Å", "energy_meV_per_magnetic_atom": 12.2}, {"order": "spins opposed in half of the Cr2–Cr2 pairs at 3.57 Å, none at 3.59 Å and 1/4 of the Cr1–Cr2 pairs at 4.20 Å", "energy_meV_per_magnetic_atom": 23}]}, "structure": {"cell": {"a": 7.321, "c": 9.638}, "sites": [["Mg", "2a", 0, 0, 0], ["Cr", "2c", 0, 0.5, 0.25], ["Cr", "8i", 0.2509, 0, 0.3752], ["S", "8i", 0.2178, 0, 0.6279], ["S", "8i", 0.2825, 0, 0.1286]], "relaxed_in": "r²SCAN", "starting_structure": "a calculated one from the Alexandria database"}, "ground_state": {"method": "r²SCAN", "program": "dft", "energy_above_hull_meV_per_atom": 19}, "notes_on_the_results": {"notes": ["By their coarse meshes of k-points, the list's energies can be several meV off.", "The runs in the list of orders had another structure, spin state or filling of the orbitals than the ground state, so their energies don't measure the coupling of its spins.", "The crystal's relaxation began in space group F-43m with 14 atoms in the primitive cell, and didn't keep that symmetry.", "This is the lowest state found from ten collinear starts. The list's distances and energies, per Cr, are from rougher runs with fewer k-points, on the structure to which parallel spins first relaxed. With the two compared states relaxed and with the full k-points, the best other state lies 7.7 meV per Cr higher. The gap depends on the magnetic order: on the k-points of the final runs in r²SCAN, an order with opposed spins at +7.7 meV per Cr has a gap about 0.4 eV wider than the given order's. The list leaves out further states, from +30 up.", "Parallel spins gain 29 meV per Cr by a distortion that changes the crystal's symmetry, to which an opposed order led, and the comparison allows for that.", "Calculated moments can open a gap as narrow as this crystal's in one that is really a metal, as r²SCAN's do in TaSe₂, though a real gap may also be wider."]}}